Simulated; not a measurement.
{"series": "Exchange of Me in MMe3 with HF, in the gas", "what_changes": "the central atom, M", "about": "These values are gathered from the members' own records, and the series may have further members that aren't given here. A pair of members is compared in the methods that have both. The methods disagree on it if two put it in opposite orders, each by more than any stated margin, and it's otherwise too close to tell if one is within that margin. Signs are counted likewise. A percentage is null where the mean size is within the margin. Agreement between methods doesn't show that they're right.", "quantities": [{"quantity": "the reaction's enthalpy at 298 K, in kJ/mol", "methods_and_checks": ["Single points, in Gaussian bases, on PBE0-D3(BJ) structures, with shared vibrational and spin–orbit terms. CCSD(T) is in a triple-zeta basis, with MP2's correction to quadruple zeta. A member may never have been made. The check that follows covers only the members that are marked as within it. On 30 measured exchange enthalpies (nearly all the mean, per ligand, of replacing all of a centre's halides, methyls or hydrides with HF or water), ωB97M-V is off by a mean of 5 kJ/mol (11%), and passes the marks that were set beforehand."], "members": [{"member": "BMe3", "note": "It's within the check.", "ωB97M-V": -150.2, "PBE0-D3(BJ)": -144.0, "r²SCAN-D4": -154.3, "ωB97M(2)": -150.5, "CCSD(T)": -148.9}, {"member": "AlMe3", "note": "It's within the check.", "ωB97M-V": -195.6, "PBE0-D3(BJ)": -188.4, "r²SCAN-D4": -201.0, "ωB97M(2)": -196.8, "CCSD(T)": -198.4}, {"member": "GaMe3", "note": "It's within the check.", "ωB97M-V": -123.7, "PBE0-D3(BJ)": -119.4, "r²SCAN-D4": -131.9, "ωB97M(2)": -125.5, "CCSD(T)": -119.4}, {"member": "InMe3", "ωB97M-V": -115.6, "PBE0-D3(BJ)": -111.9, "r²SCAN-D4": -127.7, "ωB97M(2)": -117.2, "CCSD(T)": -110.1}, {"member": "PMe3", "note": "It's within the check.", "ωB97M-V": -68.7, "PBE0-D3(BJ)": -57.3, "r²SCAN-D4": -69.3, "ωB97M(2)": -65.0, "CCSD(T)": -60.0}, {"member": "AsMe3", "note": "It's within the check.", "ωB97M-V": -58.6, "PBE0-D3(BJ)": -50.0, "r²SCAN-D4": -62.6, "ωB97M(2)": -55.5, "CCSD(T)": -44.9}, {"member": "SbMe3", "ωB97M-V": -85.0, "PBE0-D3(BJ)": -76.8, "r²SCAN-D4": -91.9, "ωB97M(2)": -82.7, "CCSD(T)": -73.1}, {"member": "BiMe3", "ωB97M-V": -82.9, "PBE0-D3(BJ)": -75.5, "r²SCAN-D4": -91.1, "ωB97M(2)": -80.8, "CCSD(T)": -70.0}], "agreement": {"margin": 4.0, "all methods": {"on_each_member's_sign": {"agree": 8, "disagree": 0}, "on_each_pair's_order": {"agree": 27, "disagree": 0, "too_close_to_tell": 1}}, "PBE0-D3(BJ) against ωB97M-V": {"on_each_member's_sign": {"agree": 8, "disagree": 0}, "on_each_pair's_order": {"agree": 27, "disagree": 0, "too_close_to_tell": 1}, "mean_difference": 7.12, "mean_absolute_difference_as_percent_of_the_mean_size": 6.5, "mean_absolute_difference_in_changes_between_members_as_percent_of_their_mean_size": 5.4}, "r²SCAN-D4 against ωB97M-V": {"on_each_member's_sign": {"agree": 8, "disagree": 0}, "on_each_pair's_order": {"agree": 27, "disagree": 0, "too_close_to_tell": 1}, "mean_difference": -6.19, "mean_absolute_difference_as_percent_of_the_mean_size": 5.6, "mean_absolute_difference_in_changes_between_members_as_percent_of_their_mean_size": 7.6}, "ωB97M(2) against ωB97M-V": {"on_each_member's_sign": {"agree": 8, "disagree": 0}, "on_each_pair's_order": {"agree": 27, "disagree": 0, "too_close_to_tell": 1}, "mean_difference": 0.787, "mean_absolute_difference_as_percent_of_the_mean_size": 1.8, "mean_absolute_difference_in_changes_between_members_as_percent_of_their_mean_size": 4.9}, "CCSD(T) against ωB97M-V": {"on_each_member's_sign": {"agree": 8, "disagree": 0}, "on_each_pair's_order": {"agree": 27, "disagree": 0, "too_close_to_tell": 1}, "mean_difference": 6.94, "mean_absolute_difference_as_percent_of_the_mean_size": 6.9, "mean_absolute_difference_in_changes_between_members_as_percent_of_their_mean_size": 13.1}}}, {"quantity": "the saddle point's enthalpy over the separate reactants at 298 K, in kJ/mol", "methods_and_checks": ["Single points, in Gaussian bases, on PBE0-D3(BJ) structures, with shared vibrational and spin–orbit terms. CCSD(T) is in a triple-zeta basis, with MP2's correction to quadruple zeta. A member may never have been made. The check that follows covers only the members that are marked as within it. A check on 9 measured activation energies (of β-hydride elimination from alkyls of B, Al and Ga, and of the decay of SiH4, Si2H6 and GeH4) missed its marks, as only 5 gave a saddle in PBE0. With ωB97M-V added for such saddles, 9 of the same cases give one, and ωB97M-V is off by a mean of 10 kJ/mol (6.3%), and most on Si2H6, whose saddle lies under its products. Its changes between like molecules are 83% off, and too few are clear for a verdict. Any complex of the two reactants isn't calculated here. Where a Lewis acid meets a base such as NH3 or H2O, the barrier from their complex can be higher by 100 kJ/mol or more."], "members": [{"member": "BMe3", "ωB97M-V": 71.7, "PBE0-D3(BJ)": 64.2, "r²SCAN-D4": 55.1, "ωB97M(2)": 76.5, "CCSD(T)": 80.5}, {"member": "AlMe3", "note": "The saddle lies below the separate reactants, which first bind to each other.", "ωB97M-V": -27.7, "PBE0-D3(BJ)": -31.7, "r²SCAN-D4": -40.9, "ωB97M(2)": -22.8, "CCSD(T)": -22.0}, {"member": "GaMe3", "ωB97M-V": 13.3, "PBE0-D3(BJ)": 7.2, "r²SCAN-D4": -6.6, "ωB97M(2)": 17.1, "CCSD(T)": 21.8}, {"member": "InMe3", "ωB97M-V": 1.2, "PBE0-D3(BJ)": -4.1, "r²SCAN-D4": -19.7, "ωB97M(2)": 4.9, "CCSD(T)": 10.3}, {"member": "PMe3", "ωB97M-V": 239.6, "PBE0-D3(BJ)": 238.1, "r²SCAN-D4": 222.7, "ωB97M(2)": 248.6, "CCSD(T)": 258.1}, {"member": "AsMe3", "ωB97M-V": 193.6, "PBE0-D3(BJ)": 189.3, "r²SCAN-D4": 175.6, "ωB97M(2)": 203.4, "CCSD(T)": 214.6}, {"member": "SbMe3", "ωB97M-V": 123.3, "PBE0-D3(BJ)": 118.3, "r²SCAN-D4": 104.0, "ωB97M(2)": 131.6, "CCSD(T)": 140.2}, {"member": "BiMe3", "ωB97M-V": 95.3, "PBE0-D3(BJ)": 90.6, "r²SCAN-D4": 75.3, "ωB97M(2)": 102.9, "CCSD(T)": 112.2}], "agreement": {"margin": 4.0, "all methods": {"on_each_member's_sign": {"agree": 6, "disagree": 2}, "on_each_pair's_order": {"agree": 28, "disagree": 0}}, "PBE0-D3(BJ) against ωB97M-V": {"on_each_member's_sign": {"agree": 7, "disagree": 0, "too_close_to_tell": 1}, "on_each_pair's_order": {"agree": 28, "disagree": 0}, "mean_difference": -4.8, "mean_absolute_difference_as_percent_of_the_mean_size": 5.0, "mean_absolute_difference_in_changes_between_members_as_percent_of_their_mean_size": 1.8}, "r²SCAN-D4 against ωB97M-V": {"on_each_member's_sign": {"agree": 6, "disagree": 1, "too_close_to_tell": 1}, "on_each_pair's_order": {"agree": 28, "disagree": 0}, "mean_difference": -18.1, "mean_absolute_difference_as_percent_of_the_mean_size": 18.9, "mean_absolute_difference_in_changes_between_members_as_percent_of_their_mean_size": 2.5}, "ωB97M(2) against ωB97M-V": {"on_each_member's_sign": {"agree": 7, "disagree": 0, "too_close_to_tell": 1}, "on_each_pair's_order": {"agree": 28, "disagree": 0}, "mean_difference": 6.49, "mean_absolute_difference_as_percent_of_the_mean_size": 6.8, "mean_absolute_difference_in_changes_between_members_as_percent_of_their_mean_size": 2.6}, "CCSD(T) against ωB97M-V": {"on_each_member's_sign": {"agree": 7, "disagree": 0, "too_close_to_tell": 1}, "on_each_pair's_order": {"agree": 28, "disagree": 0}, "mean_difference": 13.2, "mean_absolute_difference_as_percent_of_the_mean_size": 13.8, "mean_absolute_difference_in_changes_between_members_as_percent_of_their_mean_size": 5.9}}}]}